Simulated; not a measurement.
{"formula": "C30H32N6O2", "space_group": "P-1", "property": "spin–orbit splittings at the band edges", "method": {"name": "r²SCAN with spin–orbit coupling", "program": "dft", "known_error": "In our tests on 11 semiconductors with no atom heavier than tellurium, r²SCAN's split-off energies were typically 5% under the measured ones (in Carrier and Wei, arXiv:cond-mat/0403409), while its gaps are usually too narrow, and its spin splittings have had only one test against measurement (Sakano et al., arXiv:1205.3005)."}, "notes": ["The bands, and so the gap, were made self-consistent with spin–orbit coupling, with no atom moved.", "The crystal has an inversion, which with time reversal keeps every level twofold, so no band's spins are split.", "Coordinates of k are in the reciprocal axes of the conventional cell.", "The remaining notes are on the crystal's structure and ground state.", "In a crystal of molecules, the gap in r²SCAN+rVV10 was typically 35 to 45% narrower than by G₀W₀ in our tests."], "values": {"r²SCAN_gap_without_the_coupling_eV": 3.1, "r²SCAN_gap_with_the_coupling_eV": 3.1, "valence_top_at": "zone-boundary point k = (0.5, −0.5, 0)", "conduction_bottom_at": "near k = (0.06, −0.48, 0.48)", "valence_spin_splitting_meV": 0, "valence_spin_splitting_coefficient_α_eV_Å": 0, "conduction_spin_splitting_meV": 0, "conduction_spin_splitting_coefficient_α_eV_Å": 0}, "structure": {"cell": {"a": 5.918, "b": 7.623, "c": 14.193, "alpha": 101.85, "beta": 94.11, "gamma": 97.67}, "sites": [["C", "2i", 0.0235, 0.2005, 0.4471], ["C", "2i", 0.0677, 0.2505, 0.8088], ["C", "2i", 0.0814, 0.4023, 0.7683], ["C", "2i", 0.1078, 0.5698, 0.2876], ["C", "2i", 0.1329, 0.8752, 0.2057], ["C", "2i", 0.152, 0.0262, 0.1567], ["C", "2i", 0.186, 0.8194, 0.6254], ["C", "2i", 0.2969, 0.533, 0.0397], ["C", "2i", 0.3071, 0.696, 0.3063], ["C", "2i", 0.3193, 0.8488, 0.2662], ["C", "2i", 0.3305, 1.004, 0.6372], ["C", "2i", 0.33, 0.6686, 0.5966], ["C", "2i", 0.3442, 0.1248, 0.1324], ["C", "2i", 0.3824, 0.3724, 0.0414], ["C", "2i", 0.4157, 0.6618, 0.9982], ["H", "2i", 0.027, 0.8048, 0.4807], ["H", "2i", 0.1273, 0.0935, 0.4252], ["H", "2i", 0.1316, 0.3307, 0.4529], ["H", "2i", 0.1022, 0.4487, 0.3167], ["H", "2i", 0.1288, 0.8146, 0.6968], ["H", "2i", 0.1403, 0.5572, 0.0714], ["H", "2i", 0.2126, 0.2284, 0.8537], ["H", "2i", 0.2369, 0.5005, 0.7824], ["H", "2i", 0.2255, 0.1127, 0.65], ["H", "2i", 0.2319, 0.536, 0.5949], ["H", "2i", 0.3508, 0.7875, 0.9974], ["H", "2i", 0.3847, 0.6677, 0.5244], ["H", "2i", 0.4208, 0.0131, 0.573], ["H", "2i", 0.454, 0.674, 0.35], ["H", "2i", 0.483, 0.6875, 0.6477], ["H", "2i", 0.5251, 0.1204, 0.1448], ["O", "2i", 0.4942, 0.022, 0.719], ["N", "2i", 0.0363, 0.912, 0.8789], ["N", "2i", 0.0294, 0.2173, 0.0774], ["N", "2i", 0.2603, 0.2405, 0.0834]], "relaxed_in": "r²SCAN+rVV10", "starting_structure": "a measured one from the Crystallography Open Database"}, "ground_state": {"method": "r²SCAN+rVV10", "program": "dft", "energy_above_hull_meV_per_atom": 207, "magnetic_order": "none"}, "notes_on_the_results": {"notes": ["Without the coupling, neither edge is a threefold level that lies clear of the other bands, so no split-off energy is given.", "The remaining notes are on the crystal's structure and ground state.", "Its volume ends 7% smaller than in the measured structure from which it began. The calculation leaves out thermal and zero-point expansion."]}, "run_times": {"this_property": ["r²SCAN single point, 2 runs (70 atoms): 10 s (24 k-points) and 27 s (80 k-points) on 16 vCPUs (AMD EPYC).", "r²SCAN single point with band energies, 3 runs (70 atoms, 24 k-points): from 12 s (bands at 15 k-points) to 42 s (bands at 110 k-points) on 16 vCPUs (AMD EPYC), summing to 72 s.", "r²SCAN+SOC single point with band energies (70 atoms, 24 k-points, with a search for the band edges over many further k-points): 27 s on 16 vCPUs (AMD EPYC).", "Together these used 36 vCPU-minutes."]}}